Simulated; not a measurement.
{"formula": "Bi7O5F11", "space_group": "C2", "property": "orbital make-up of the electronic states", "method": {"name": "r²SCAN, with Löwdin's projections of the states", "program": "our DFT code", "known_error": "In our tests on 61 crystals, our DFT code and VASP agreed within 0.05 eV on a centre and 1 point on a share nine times in ten, but another choice of orbitals often changes a share by 10 to 60% of itself, and typically moves a centre by 0.1 eV, or by 0.3 for an early metal's d and 0.7 for a metal's p."}, "notes": ["Our DFT code projects the states on free atoms' orbitals, made orthogonal by Löwdin's method, and our own script averages over energy, so counts and shares are approximate.", "A shell's centre is the mean energy of the middle 80% of its filled states, over all its element's atoms, and its marks are the means around their 10% and 90% points. Its count includes its share of the bonds, so a formally empty shell has one too.", "What a shell has below the lowest energy that is counted, as in the 2s bands of N, O and F, is left out, so its count can be short.", "Energies are from the valence-band top, and states are counted down to −12 eV, or −17 for Bi 6s. A shell may have gaps between its marks, so its centre is a mean and needn't be a level. Weight in a distant band can pull a mark far out, and the centre too.", "The shares of the highest filled and the lowest empty state are means over any states that are degenerate with them. Those within 0.3 eV can differ, since a flatter band nearby can outweigh that state.", "The rest of the states lies in shells that aren't named, such as most elements' outer s, or in no orbital, as between the atoms.", "These states are calculated without spin–orbit coupling, which would split Bi 6p.", "The remaining notes are on the crystal's structure and ground state.", "With spin–orbit coupling a gap in r²SCAN is usually too narrow, so it needn't be nearer the real one than the gap without."], "values": {"filled_shells": {"Bi 6s": {"electrons_per_atom": 1.8, "centre_eV": -7.39, "lower_mark_eV": -9.4, "upper_mark_eV": -0.5}, "Bi 6p": {"electrons_per_atom": 1.2, "centre_eV": -3.32, "lower_mark_eV": -4.6, "upper_mark_eV": -0.6}, "O 2p": {"electrons_per_atom": 5.0, "centre_eV": -1.82, "lower_mark_eV": -5.6, "upper_mark_eV": -0.3}, "F 2p": {"electrons_per_atom": 5.6, "centre_eV": -2.92, "lower_mark_eV": -4.5, "upper_mark_eV": -1.4}}, "shares_within_0.3_eV_of_the_valence_band_top_percent": {"O 2p": 54, "F 2p": 19, "Bi 6s": 16, "Bi 6p": 10, "the rest": 2}, "shares_within_0.3_eV_of_the_conduction_band_bottom_percent": {"Bi 6p": 77, "F 2p": 6, "O 2p": 2, "Bi 6s": 1, "the rest": 14}, "shares_of_the_highest_filled_state_percent": {"O 2p": 59, "Bi 6s": 16, "F 2p": 14, "Bi 6p": 9, "the rest": 2}, "shares_of_the_lowest_empty_state_percent": {"Bi 6p": 78, "F 2p": 4, "O 2p": 2, "Bi 6s": 1, "the rest": 15}}, "structure": {"cell": {"a": 13.547, "b": 5.536, "c": 9.178, "beta": 95.73}, "sites": [["Bi", "2a", 0, 0, 0], ["Bi", "4c", 0.0693, 0.6078, 0.7119], ["Bi", "4c", 0.1251, 0.0232, 0.4206], ["Bi", "4c", 0.193, 0.5953, 0.1392], ["O", "2b", 0, 0.8096, 0.5], ["O", "4c", 0.0573, 0.8233, 0.2257], ["O", "4c", 0.107, 0.7295, 0.9499], ["F", "2b", 0, 0.3037, 0.5], ["F", "4c", 0.0578, 0.3321, 0.2169], ["F", "4c", 0.1418, 0.972, 0.6918], ["F", "4c", 0.179, 0.2434, 0.981], ["F", "4c", 0.1894, 0.6587, 0.4643], ["F", "4c", 0.2439, 0.9671, 0.2419]], "relaxed_in": "r²SCAN", "starting_structure": "a measured one from the Crystallography Open Database"}, "ground_state": {"method": "r²SCAN", "program": "our DFT code", "energy_above_hull_meV_per_atom": 0, "magnetic_order": "none"}, "notes_on_the_results": {"notes": ["The remaining notes are on the crystal's structure and ground state.", "Without spin–orbit coupling, a wide gap in r²SCAN of an oxide of Bi is typically within about 10% of the measured edge of absorption."]}, "run_times": {"this_property": ["Our DFT code, r²SCAN single point with density of states (23 atoms, 75 k-points, 726-point k-mesh for the density of states): 1.9 min on 16 vCPUs (AMD EPYC)."]}}